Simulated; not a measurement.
{"formula": "AuBi", "space_group": "P6_3/mmc", "property": "electric field gradients and quadrupole couplings", "method": {"name": "r²SCAN+rVV10", "program": "dft", "known_error": "These runs use's own PAW data, which differ from the ground state's."}, "notes": ["Spin–orbit coupling is left out, which can move the gradients at and beside Au and Bi. In our tests it moved some heavy elements' by next to nothing, and Bi's in Bi₂Se₃ by over half."], "caution": "Some of these results are doubtful; see the notes after them.", "structure": {"cell": {"a": 4.577, "c": 5.557}, "sites": [["Au", "2a", 0, 0, 0], ["Bi", "2c", "1/3", "2/3", 0.25]], "relaxed_in": "r²SCAN+rVV10", "starting_structure": "a calculated one from the Alexandria database"}, "values": {"sites": {"Au": {"Vzz_1e21_V_per_m2": -11.8, "asymmetry": 0.0, "isotope": "197Au", "quadrupole_coupling_size_MHz": 156, "highest_NQR_line_MHz": 78.2}, "Bi": {"Vzz_1e21_V_per_m2": -7.65, "asymmetry": 0.0, "Vzz_axis": "along c", "isotope": "209Bi", "quadrupole_coupling_size_MHz": 78.0, "highest_NQR_line_MHz": 13.0}}}, "ground_state": {"method": "r²SCAN+rVV10", "program": "dft", "energy_above_hull_meV_per_atom": 0, "magnetic_order": "none"}, "notes_on_the_results": {"notes": ["The gradients are for atoms at rest. Vzz is the tensor's principal value of largest size. A coupling is the size of eQVzz/h, for the isotope's tabulated quadrupole moment Q (Stone, IAEA, INDC(NDS)-0833, 2021, and for Bi arXiv:2503.19488).", "By Löwdin's projections in the DFT code, Bi's p orbital along the axis of Vzz holds 1.10 electrons, and the two across it 1.10 each on average. These counts move charge from anions to cations, so they compare only between sites with like neighbours, and to about 0.03 electron. In our tests an imbalance of under 0.2 electron followed the gradient poorly.", "The gradient at Au is less sure than the known error says. Those of linear gold(I) were 11 to 38% too small, and those of square-planar gold(III) up to 1.9 mm/s off, most of all where the measured one is near zero.", "At Au, a coarser mesh of k-points may change the gradient by up to a quarter, or by 0.04 × 10²¹ V/m² where it is small."]}, "run_times": {"this_property": ["r²SCAN+rVV10 single point with electric field gradients (4 atoms, 12,500 k-points): 43 s on 4 vCPUs (Intel Xeon).", "r²SCAN+rVV10 single point with electric field gradients on a coarser k-mesh as a check (4 atoms, 4,860 k-points): 42 s on 4 vCPUs (Intel Xeon).", "r²SCAN+rVV10 single point (4 atoms, 2,700 k-points): 21 s on 4 vCPUs (AMD EPYC).", "Together these used 7.1 vCPU-minutes."]}}